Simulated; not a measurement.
{"formula": "ZnPdP2O7", "space_group": "Imma", "property": "relaxed structure and formation energy", "method": {"name": "r²SCAN", "program": "dft", "known_error": "On oxides and halides in our tests, it missed measured formation enthalpies by 0.07 eV per atom and volumes by 1% on average. Its competing phases and elements may have used any of our builds. Put on one zero, their energies agreed within 0.13 meV per atom in nine of ten, but about one magnetic run in fifty ended in another state."}, "notes": ["The hull is built from a list of measured and predicted phases of these elements, in the same method. Most of those were relaxed by a learned potential and then loosely by DFT, which in a few left the potential's cell as it was.", "In our tests the cohesive energies of 22 transition metals missed by 0.4 eV per atom on average, and a compound carries its elements' errors in proportion.", "A label such as O1 counts that element's sites, in the structure's order.", "The gap of an oxide of Zn, Cd, In or tetravalent Sn in r²SCAN is often half the real one."], "caution": "Some of these results are doubtful; see the notes after them.", "values": {"formation_energy_eV_per_atom": -1.892, "energy_above_hull_meV_per_atom": 30, "cohesive_energy_eV_per_atom": 4.82, "band_gap_eV": 0.46, "gap_is_direct": false, "least_direct_gap_eV": 0.54, "density_g_per_cm3": 4.74, "volume_Å3_per_atom": 11.01, "magnetic_order": "none", "dimensions_of_bonding": 3, "is_polar": false, "nearest_neighbours_Å": {"P–O": 1.48, "Zn–O": 1.93, "Pd–O": 2.04}, "neighbours": {"Zn": "6 O (2 at 1.93 and 4 at 2.28 Å, the nearest two 180° apart) [ZnO₆ octahedron, uneven bonds, angles 85 to 95°]", "Pd": "4 O at 2.04 Å and 2 Pd at 2.89 Å [PdO₄ square]", "P": "4 O (1 at 1.48, 2 at 1.55 and 1 at 1.60 Å)", "O1": "2 P at 1.60 Å (125° apart)", "O2": "1 P at 1.48 Å and 1 Zn at 1.93 Å (P–O–Zn 151°)", "O3": "1 P at 1.55 Å, 1 Pd at 2.04 Å and 1 Zn at 2.28 Å"}, "shortest_distances_of_other_pairs_Å": {"Zn–Pd": 3.79}, "lowest_mixture_of_other_formulas": [{"formula": "ZnP2O6", "space_group": "C2/c", "share_of_atoms": 0.818, "formation_energy_eV_per_atom": -2.219, "structure_is_from": "the Materials Project"}, {"formula": "PdO", "space_group": "P4_2/mmc", "share_of_atoms": 0.182, "formation_energy_eV_per_atom": -0.586, "structure_is_from": "the Materials Project"}], "energy_above_that_mixture_meV_per_atom": 30}, "structure": {"cell": {"a": 5.778, "b": 12.225, "c": 6.86}, "sites": [["Zn", "4a", 0, 0, 0], ["Pd", "4c", 0.25, 0.25, 0.25], ["P", "8h", 0, 0.1334, 0.5807], ["O", "4e", 0, 0.25, 0.688], ["O", "8h", 0, 0.0463, 0.7313], ["O", "16j", 0.2237, 0.1308, 0.4567]], "relaxed_in": "r²SCAN", "before_relaxation": {"source": "a calculated one from the Materials Project", "space_group": "Pnma", "cell": {"a": 12.503, "b": 5.956, "c": 6.858}, "sites": [["Zn", "4c", 0.2444, 0.25, 0.2458], ["Pd", "4a", 0, 0, 0], ["P", "4c", 0.1125, 0.25, 0.6661], ["P", "4c", 0.3831, 0.25, 0.8313], ["O", "4c", 0.1986, 0.25, 0.5141], ["O", "4c", 0.2963, 0.25, 0.9819], ["O", "4c", 0.4972, 0.25, 0.9426], ["O", "8d", 0.1161, 0.0302, 0.7891], ["O", "8d", 0.1201, 0.5312, 0.2061]]}}, "notes_on_the_results": {"notes": ["DFT reaches this structure both by itself and after a learned potential has taken the relaxation's first steps. No distortion of lower symmetry was looked for, except any that an order of spins or orbitals brings, so the crystal may be unstable against one.", "With a gap as narrow as this crystal's, r²SCAN can put the wrong valley lowest, as it does in Ge.", "The crystal's relaxation began in space group Pnma with 44 atoms in the primitive cell, and ended within 0.03 Å of the higher symmetry of space group Imma.", "Through its 6 O, Zn shares corners with 4 Pd and 6 P. Through its 4 O, Pd shares corners with 4 Zn and 4 P. Through its 4 O, P shares corners with 3 Zn, 2 Pd and 1 P (P–O–P 125°).", "The formation energy is relative to hcp Zn, fcc Pd (ferromagnetic in r²SCAN, unlike the real metal; the moments lower that metal by about 10 meV per Pd atom), black P (measured enthalpies usually start from red P or else from white P, which lies higher) and O₂ molecules.", "No other structure of this formula was found to lie lower.", "No moments survive from a start with parallel spins.", "The band gap is indirect, from Γ to the zone-boundary point k = (0, 0.5, 0.5). The least direct gap lies at the zone-boundary point k = (0, 0.5, 0.5). Here k is in the reciprocal axes of the conventional cell."]}, "run_times": {"relaxation_and_ground_state": ["The learned potential PET-MAD, first guess at the structure, which DFT may not use (44 atoms): 22 s on 4 vCPUs (AMD EPYC).", "r²SCAN single point, 4 runs: from 6 s (22 atoms, 192 k-points) to 19 s (44 atoms, 96 k-points) on 16 vCPUs (AMD EPYC), summing to 50 s.", "r²SCAN single point, 3 runs: from 22 s (22 atoms, 48 k-points, spin-polarised) to 63 s (44 atoms, 16 k-points, spin-polarised) on 4 vCPUs (Intel Xeon), summing to 1.8 min.", "r²SCAN relaxation, 4 runs: from 8 s (22 atoms, 75 k-points, 2 steps) to 17 s (44 atoms, 48 k-points, 8 steps) on 16 vCPUs, summing to 46 s.", "r²SCAN single point with band energies, 2 runs (22 atoms, 120 k-points): 7 s (bands at 16 k-points) and 10 s (bands at 103 k-points) on 16 vCPUs.", "Together these used 39 vCPU-minutes."]}}